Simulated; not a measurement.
{"formula": "Ba3Al(BO3)3", "space_group": "R-3", "property": "point defect", "of": {"defect": "interstitial H"}, "method": {"name": "r²SCAN supercell at one k-point, searched from several starting structures in PBEsol, relaxed in VASP, given its energies by single points in our DFT code, corrected for its size, and set against HSE06's band edges", "program": "VASP 6.6.1 for the supercells' structures, with our DFT code for their energies, our DFT code for the band edges and the permittivity, and pydefect 0.10.1 for the correction", "known_error": "Hydrogen's levels were 0.07 eV from measured ones on average in eight semiconductors, though in wide gaps it came out deep where a shallow state is also seen; formation energies were 0.5 eV off for Schottky and Frenkel pairs, nearly all in halides, and a like calculation of neutral oxygen vacancies was 0.8 eV off. All those tests but the oxygen vacancies' had VASP's energies for the supercells, and not our DFT code's. The cells weren't relaxed again in our DFT code, which would usually change the energies only slightly."}, "notes": ["Charges from +1 to −1 were calculated, in a supercell of 128 atoms whose images lie 12.6 Å apart. There, at one mean-value k-point, away from Γ, VASP relaxed eleven defect structures with PBEsol, and then, with r²SCAN, the best at each charge that the defect held. A relaxation stops, often at its first step in the second functional, once it is predicted to gain under 4 meV more in the first or 8 meV in the second, and that gain is counted. One that runs out of steps may have up to 50 meV left. The size correction (after Kumagai and Oba) uses a static permittivity of 10.1 to 10.5 by axis.", "Only its likeliest places were calculated, so a lower one may have been missed. Only the nearest neighbours are listed, so longer bonds may be left out. HSE06 often makes so wide a gap too narrow, by a few tenths of an eV or, in the widest, by over 2 eV, so levels may lie further from one edge or both than is given, and one just inside the true gap may be missed. The edges' error also passes into the formation energies of charged states, and of those with a shallow or localised carrier.", "The remaining notes are on the crystal's structure and ground state.", "The gap in r²SCAN is typically 20 to 30% too narrow, by our tests."], "values": {"host_band_gap_eV": 6.34, "stable_charges": [1, -1], "transition_levels": [{"charges": "+1/-1", "above_valence_band_eV": 3.46, "below_conduction_band_eV": 2.88}], "formation_energy_with_fermi_level_at_valence_band_top_eV": {"+1": -1.42, "-1": 5.51}, "formation_energy_with_fermi_level_in_mid_gap_eV": 1.75, "growth_for_these_energies": {"favours_the_defect": "most", "chemical_potentials_from_elements_at_0_K_eV": {"H": -0.71}, "in_equilibrium_with": ["H₂ gas at 1000 K and 1 bar"]}}, "structure": {"cell": {"a": 12.593, "c": 9.005}, "sites": [["Ba", "18f", 0.0377, 0.4717, 0.3012], ["Al", "3a", 0, 0, 0], ["Al", "3b", 0, 0, 0.5], ["B", "18f", 0.051, 0.173, 0.2333], ["O", "18f", 0.0153, 0.2562, 0.1935], ["O", "18f", 0.0268, 0.8914, 0.1315], ["O", "18f", 0.044, 0.1422, 0.3821]], "relaxed_in": "r²SCAN", "starting_structure": "a guess, made by putting other elements into another crystal's structure, and relaxing or resizing it with learned potentials"}, "ground_state": {"method": "r²SCAN", "program": "our DFT code", "energy_above_hull_meV_per_atom": 2, "magnetic_order": "none"}, "notes_on_the_results": {"notes": ["Aligned by the mean electrostatic potential, HSE06's valence-band top lies 0.86 eV below r²SCAN's, and its conduction-band bottom 0.23 eV above r²SCAN's, whose gap is 5.25 eV with the supercell's settings. Unless it is said below, a deep level stays put while those edges move, so its depth changes by that edge's shift.", "The formation energies and levels are from single points in our DFT code with r²SCAN, at the same k-point, on the structures that VASP relaxed: the perfect cell's and the defect's at charges of +1, 0 and −1. The elements' energies are our DFT code's too, as the chemical potentials are. The structures, the spins and the orbitals that decide which states count are VASP's. So are r²SCAN's own gap and band edges above.", "The level (+1/−1) takes more than one electron at once (negative U), and there the charge 0 lies 1.22 eV higher.", "At a charge of +1, it has 1 O at 1.01 Å. At a charge of −1, it has 1 B at 1.30 Å.", "With the Fermi level at the valence-band top, the formation energy is 3.27 eV at a charge of 0. By these runs that charge is never stable.", "H₂ is taken as no richer than at 1000 K and 1 bar, and all else is at 0 K. Steam and hydrogen's other gaseous compounds are counted only as solids at 0 K, so in a crystal that hydrogen reduces easily the true formation energy is higher. With the Fermi level less than 1.42 eV above the valence-band top, or less than 0.83 eV below the conduction-band bottom, its energy is below zero, so it would form until it had pushed the Fermi level back."]}, "run_times": {"this_property": ["Our DFT code, r²SCAN single point (32 atoms, 3×3×3 k-mesh): 16 s on 4 vCPUs (AMD EPYC).", "Our DFT code, HSE06 single point with band energies (32 atoms, 3×3×3 k-mesh, bands at 1 k-point): 84 s on 16 vCPUs (AMD EPYC).", "Our DFT code, r²SCAN single point with band energies (32 atoms, 54 k-points, bands at 4 k-points): 10 s on 16 vCPUs (AMD EPYC).", "Our DFT code, r²SCAN DFPT Γ-point phonons, permittivity and Born charges with their ground state (32 atoms, 3×3×3 k-mesh, further k-points of its own for the field's response): 43 s on 16 vCPUs (AMD EPYC).", "pydefect, finite-size charge corrections, 12 runs: 2 to 3 s each on 4 vCPUs, summing to 32 s.", "Our DFT code, r²SCAN single point, 4 runs (1 k-point): from 46 s (129 atoms, charged cell) to 2.4 min (129 atoms, spin-polarised) on 4 vCPUs (Intel Xeon), summing to 6.0 min.", "Its runs, timed or not, include those on the perfect crystal, and any on an element, but not those behind its hull of competing phases."]}}